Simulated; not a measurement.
{"material": "amorphous SiO₂/largely crystalline HfO₂ with an oxide layer of 50% Mg and 50% Nb, at 10.9×10¹⁴ cations/cm²", "family": "thinner and thicker dipole layers between amorphous silica and largely crystalline hafnia", "design": {"dopant": "Mg", "codopant": "Nb", "share": 50, "cations": 12}, "added_cations_1e14_per_cm2": {"Mg": 5.44, "Nb": 5.44}, "method": "Learned potentials made this structure. NEP89 quenched the two films, and PET-MAD relaxed them, and then, with every mass set to 25 u, melted the middle of the stack at 5000 K, held it at 3200 K for 4.5 ps, cooled it to 1400 K in 9 ps and then to 100 K, and relaxed it. r²SCAN at 500 eV (PAW, Γ point, dipole correction) then relaxed it for up to 12 steps, towards 0.12 eV/Å. Atoms tagged 0 stayed where the potentials put them, and those tagged 2 moved as one body. The undoped stacks' and crystalline oxides' values were calculated beforehand in the DFT code, with the same PAW files. A threshold shift is the vacuum step of a blank, which is the same stack with a layer of HfO₂, less this stack's. The blank's layer has as many cations as this one. What HSE06 adds to the blank is taken from a blank with eight. No cell was tested for whether bonds still join the silica to the hafnia.", "check_against_measurements": "At this dose the method failed its check. With La, Al and Y, mean shifts from the blank were 0.37 V off, where predicting no shift gives 0.29, though the three came out in the measured order. From the stack with no layer, which wasn't the check's zero, they were 0.20 V off. The measured values were interpolated or scaled from other doses, and the other elements and quantities are unchecked at this one. Measured with Mg alone, in other stacks: −0.2 V (Ritzenthaler et al., ICICDT 2015) and −0.5 V (Sato et al., VLSI Symposium 2008), both at unknown doses. No measured shift was compared for Nb.", "limits": "There is no silicon channel, gate metal or fixed charge, and the layer was put at the interface by hand. The potentials have no explicit long-range electrostatics. PET-MAD's energies favour large dipoles more than r²SCAN's do, so it probably exaggerates differences between layers. The slab's free faces can set its gap. The melt's height is fixed by an assumed volume for each oxide, which the added thickness mostly repeats.", "note": "This is one small glass. Its step scatters from glass to glass by 0.6 to 1.2 V, depending on the layer, so only the mean of many is a prediction. A state's shares are as the DFT code divides it among the atoms, and another division would give other shares.", "zero_of_the_shifts": "The blank only adds HfO₂ to HfO₂, which should shift nothing, yet its vacuum step lies 0.41 ± 0.05 V from that of the stack with no layer, for an unknown cause. So the zero of these shifts is unsure by about that much, and those from the blank were mostly more negative than the measured ones. This layer's mean shift is negative from the blank and positive from the stack with no layer, so the calculation doesn't show which way it moves a threshold.", "threshold_shift_of_all_cells_V": {"mean": -0.16, "standard_error": 0.075, "cells": 128, "mean_from_the_stack_with_no_layer": 0.25}, "r2SCAN": {"vacuum_step_hafnia_less_silica_eV": -1.244, "slab_gap_eV": 3.155, "highest_filled_state_shares": {"O": 0.94, "Si": 0.0, "Hf": 0.02, "Mg": 0.03, "Nb": 0.02}, "lowest_empty_state_shares": {"O": 0.29, "Si": 0.0, "Hf": 0.05, "Mg": 0.01, "Nb": 0.64}, "threshold_shift_V": 0.008, "largest_force_left_eV_per_angstrom": 0.106, "dopants": {"Mg": {"effective_coordination_number": 4.43, "oxygen_bond_angstrom": 2.043, "share_of_its_oxygens_on_Si": 0.19, "share_of_its_oxygens_on_Hf": 0.73}, "Nb": {"effective_coordination_number": 4.65, "oxygen_bond_angstrom": 1.913, "share_of_its_oxygens_on_Si": 0.14, "share_of_its_oxygens_on_Hf": 0.68}}, "Si_O_Si_bridges": 45, "oxygens_on_one_Si": 6, "O_O_bonds": 0}, "structure_from_the_learned_potentials": {"cell_angstrom": [10.5, 10.5, 30.0], "elements": "O Si O O Si Si O O O O O Si O Si O Si O O Si O O O O Si Si O Si O Si O Si O O O Si Si O O Si O O O Si O Si O Si Si Si O O O Si Si O O O Si O O O O O O O Si O O O O O O O O O Hf Hf O O O O O O O O Hf O O O O O O O Hf O O O O O O Hf Hf O O O O Hf O Hf Hf O O O Hf Hf O O O O Hf O O O Hf O Hf O O O Hf Hf Hf O Hf O Hf O Hf Hf Hf Hf O O Hf O Mg O O Nb O Mg O Mg O Nb Mg Mg O O O Nb O Nb O Nb O O O Nb O O O O Mg O O O", "tags": "100000110010011000101101101111001010101110010001001100001110001000001010212211122222122112221212211112211111122111121221112122222222221111221111111111111111111111111111111111111", "positions_angstrom": [[8.458, 9.35, 9.581], [5.124, 1.172, 6.177], [5.323, 3.706, 8.515], [8.865, 1.651, 5.88], [7.66, 2.62, 6.399], [10.136, 1.412, 6.85], [7.073, 1.853, 12.828], [3.657, 0.606, 10.178], [8.237, 4.099, 6.146], [4.528, 6.225, 8.521], [8.011, 7.532, 11.491], [8.641, 9.618, 8.007], [7.549, 8.554, 5.155], [3.386, 1.245, 11.642], [3.278, 2.851, 11.726], [0.167, 6.698, 8.541], [8.772, 8.165, 7.305], [3.753, 8.69, 8.982], [2.88, 9.976, 9.328], [9.89, 0.076, 7.728], [9.722, 3.404, 10.538], [4.757, 0.836, 12.384], [0.75, 8.021, 7.745], [9.578, 6.899, 11.565], [0.788, 0.023, 11.125], [2.434, 0.303, 8.041], [7.328, 8.741, 10.563], [9.232, 5.365, 12.093], [2.378, 3.813, 10.792], [3.399, 4.706, 9.98], [5.025, 7.752, 8.566], [9.002, 6.321, 5.336], [6.203, 1.784, 10.262], [10.246, 2.674, 7.879], [6.433, 3.154, 13.778], [6.013, 2.256, 8.712], [8.337, 9.756, 13.795], [3.163, 4.462, 7.118], [0.098, 2.514, 9.494], [10.332, 3.082, 13.256], [6.776, 9.972, 11.444], [3.552, 1.296, 5.797], [1.809, 5.321, 6.815], [1.923, 0.72, 12.105], [9.44, 5.14, 6.365], [1.423, 5.681, 8.368], [2.34, 0.419, 6.431], [10.239, 4.046, 11.967], [8.935, 7.883, 5.696], [7.305, 10.165, 7.282], [1.616, 9.471, 10.199], [0.992, 8.876, 17.575], [4.047, 4.688, 8.51], [1.264, 8.144, 6.196], [5.156, 1.198, 7.815], [0.493, 4.634, 6.095], [6.168, 8.002, 9.705], [6.234, 0.98, 11.696], [0.03, 1.024, 10.102], [9.471, 5.82, 7.842], [0.996, 1.225, 6.025], [10.416, 8.448, 5.292], [10.305, 7.504, 12.85], [2.024, 6.709, 5.949], [6.22, 2.295, 5.687], [6.49, 9.203, 6.234], [7.465, 2.416, 8.003], [5.609, 8.139, 7.09], [10.26, 6.973, 10.094], [2.268, 9.375, 5.908], [1.648, 2.939, 9.639], [5.518, 10.246, 5.5], [4.369, 5.054, 24.795], [3.128, 8.203, 20.316], [6.853, 10.303, 23.027], [8.328, 3.304, 24.414], [6.676, 4.942, 19.181], [9.461, 5.326, 16.806], [7.775, 10.374, 18.947], [1.603, 3.3, 23.028], [4.371, 8.552, 24.791], [6.85, 3.304, 23.032], [9.576, 3.312, 22.827], [4.371, 1.553, 24.792], [0.172, 8.596, 21.088], [5.738, 5.054, 23.322], [4.329, 10.305, 22.834], [5.615, 5.004, 21.178], [9.854, 2.655, 16.143], [1.604, 6.8, 23.03], [1.929, 1.548, 24.842], [9.623, 1.555, 24.78], [5.59, 3.301, 19.229], [0.49, 5.051, 23.313], [5.534, 8.529, 21.228], [7.183, 8.554, 24.843], [1.928, 5.048, 24.843], [2.608, 2.933, 19.824], [0.14, 3.351, 19.16], [2.634, 1.128, 15.004], [9.356, 3.248, 20.744], [0.493, 8.549, 23.311], [4.325, 6.806, 22.836], [10.218, 0.205, 19.089], [3.103, 5.234, 20.776], [1.25, 6.594, 16.107], [1.538, 4.836, 19.594], [2.729, 5.011, 17.982], [0.911, 2.324, 14.903], [0.494, 1.55, 23.31], [7.184, 1.552, 24.842], [1.252, 1.203, 17.178], [1.408, 8.995, 14.726], [9.115, 10.428, 20.715], [4.306, 3.356, 20.744], [1.929, 8.551, 24.842], [0.237, 1.598, 21.179], [6.852, 6.803, 23.032], [1.606, 10.301, 23.025], [9.534, 6.943, 20.543], [7.639, 3.188, 14.919], [6.669, 8.294, 17.26], [9.622, 5.056, 24.788], [10.162, 7.252, 17.187], [9.624, 8.552, 24.783], [8.329, 6.802, 24.415], [4.324, 3.309, 22.837], [9.576, 6.804, 22.826], [7.182, 5.053, 24.845], [3.074, 3.299, 24.421], [8.33, 10.302, 24.412], [5.741, 1.553, 23.32], [9.579, 10.304, 22.826], [3.076, 10.299, 24.418], [8.1, 8.563, 20.755], [7.312, 9.136, 15.446], [5.17, 1.5, 17.131], [4.407, 6.806, 20.763], [3.075, 6.799, 24.421], [5.742, 8.554, 23.32], [4.179, 10.073, 20.688], [5.366, 9.964, 19.118], [8.342, 5.026, 20.267], [1.263, 1.531, 19.207], [5.796, 6.772, 19.24], [9.097, 0.933, 17.59], [0.219, 5.07, 21.214], [10.44, 0.55, 14.593], [2.639, 5.408, 16.172], [8.059, 2.816, 18.179], [8.506, 1.241, 14.454], [1.256, 4.607, 11.65], [6.314, 1.436, 18.773], [8.128, 1.699, 20.809], [6.868, 8.703, 19.126], [6.014, 6.575, 16.25], [7.198, 6.191, 13.127], [10.217, 9.88, 12.072], [7.983, 0.399, 16.167], [5.626, 10.134, 14.873], [4.569, 0.983, 15.54], [4.226, 6.134, 15.729], [1.844, 10.021, 16.261], [5.135, 2.551, 14.518], [10.152, 9.165, 13.907], [6.914, 7.26, 14.666], [3.574, 9.823, 16.595], [0.587, 6.648, 19.141], [8.407, 3.835, 16.629], [8.691, 7.44, 18.684], [2.465, 0.095, 19.816], [6.347, 4.517, 13.014], [5.026, 1.471, 21.114], [1.448, 8.794, 19.541], [6.836, 5.018, 17.166], [2.102, 3.899, 15.199], [9.385, 8.334, 15.67]]}, "structure_after_r2SCAN": {"cell_angstrom": [10.5, 10.5, 30.0], "elements": "O Si O O Si Si O O O O O Si O Si O Si O O Si O O O O Si Si O Si O Si O Si O O O Si Si O O Si O O O Si O Si O Si Si Si O O O Si Si O O O Si O O O O O O O Si O O O O O O O O O Hf Hf O O O O O O O O Hf O O O O O O O Hf O O O O O O Hf Hf O O O O Hf O Hf Hf O O O Hf Hf O O O O Hf O O O Hf O Hf O O O Hf Hf Hf O Hf O Hf O Hf Hf Hf Hf O O Hf O Mg O O Nb O Mg O Mg O Nb Mg Mg O O O Nb O Nb O Nb O O O Nb O O O O Mg O O O", "tags": "100000110010011000101101101111001010101110010001001100001110001000001010212211122222122112221212211112211111122111121221112122222222221111221111111111111111111111111111111111111", "positions_angstrom": [[8.443, 9.37, 9.578], [5.124, 1.172, 6.177], [5.323, 3.706, 8.515], [8.865, 1.651, 5.88], [7.66, 2.62, 6.399], [10.136, 1.412, 6.85], [7.02, 1.89, 12.746], [3.641, 0.618, 10.166], [8.237, 4.099, 6.146], [4.528, 6.225, 8.521], [7.995, 7.532, 11.439], [8.641, 9.618, 8.007], [7.549, 8.554, 5.155], [3.335, 1.267, 11.619], [3.246, 2.87, 11.721], [0.167, 6.698, 8.541], [8.772, 8.165, 7.305], [3.753, 8.69, 8.982], [2.886, 9.976, 9.319], [9.89, 0.076, 7.728], [9.663, 3.416, 10.485], [4.703, 0.856, 12.36], [0.75, 8.021, 7.745], [9.546, 6.878, 11.537], [0.766, 0.02, 11.05], [2.434, 0.303, 8.041], [7.306, 8.753, 10.543], [9.156, 5.35, 12.042], [2.335, 3.826, 10.795], [3.361, 4.711, 9.969], [5.025, 7.752, 8.566], [9.002, 6.321, 5.336], [6.182, 1.78, 10.243], [10.246, 2.674, 7.879], [6.342, 3.235, 13.601], [6.013, 2.256, 8.712], [8.319, 9.867, 13.539], [3.163, 4.462, 7.118], [0.069, 2.522, 9.482], [10.123, 3.0, 13.194], [6.691, 9.962, 11.405], [3.552, 1.296, 5.797], [1.809, 5.321, 6.815], [1.862, 0.743, 12.039], [9.44, 5.14, 6.365], [1.423, 5.681, 8.368], [2.34, 0.419, 6.431], [10.144, 4.013, 11.94], [8.935, 7.883, 5.696], [7.305, 10.165, 7.282], [1.602, 9.465, 10.149], [0.816, 8.992, 17.296], [4.047, 4.688, 8.51], [1.264, 8.144, 6.196], [5.156, 1.198, 7.815], [0.493, 4.634, 6.095], [6.167, 7.993, 9.691], [6.172, 0.974, 11.666], [-0.017, 1.031, 10.066], [9.471, 5.82, 7.842], [0.996, 1.225, 6.025], [10.416, 8.448, 5.292], [10.276, 7.456, 12.823], [2.024, 6.709, 5.949], [6.22, 2.295, 5.687], [6.49, 9.203, 6.234], [7.465, 2.416, 8.003], [5.609, 8.139, 7.09], [10.252, 6.967, 10.084], [2.268, 9.375, 5.908], [1.616, 2.941, 9.646], [5.518, 10.246, 5.5], [4.02, 5.169, 24.469], [2.845, 8.328, 19.98], [6.504, 10.418, 22.702], [7.979, 3.418, 24.089], [6.39, 5.089, 18.873], [9.37, 5.393, 16.59], [7.511, 10.491, 18.625], [1.254, 3.415, 22.703], [4.022, 8.667, 24.466], [6.501, 3.419, 22.706], [9.226, 3.427, 22.501], [4.022, 1.668, 24.466], [-0.152, 8.737, 20.769], [5.389, 5.169, 22.996], [3.979, 10.42, 22.509], [5.316, 5.143, 20.862], [9.647, 2.659, 16.03], [1.254, 6.915, 22.705], [1.58, 1.663, 24.516], [9.274, 1.67, 24.455], [5.259, 3.487, 18.89], [0.141, 5.166, 22.988], [5.213, 8.633, 20.941], [6.834, 8.669, 24.517], [1.579, 5.163, 24.518], [2.299, 3.05, 19.567], [-0.148, 3.449, 18.85], [2.593, 1.226, 14.816], [9.022, 3.344, 20.39], [0.144, 8.664, 22.986], [3.976, 6.92, 22.511], [9.951, 0.321, 18.745], [2.82, 5.36, 20.428], [1.052, 6.729, 15.77], [1.243, 4.931, 19.292], [2.348, 5.041, 17.62], [0.839, 2.348, 14.912], [0.144, 1.664, 22.985], [6.835, 1.667, 24.516], [1.21, 1.374, 16.9], [1.423, 9.056, 14.462], [8.831, 10.522, 20.381], [4.009, 3.496, 20.422], [1.58, 8.666, 24.517], [-0.113, 1.702, 20.854], [6.503, 6.918, 22.707], [1.257, 10.416, 22.7], [9.241, 7.042, 20.225], [7.557, 3.435, 14.7], [6.482, 8.431, 16.916], [9.272, 5.17, 24.462], [10.007, 7.332, 16.943], [9.274, 8.667, 24.457], [7.98, 6.916, 24.09], [3.974, 3.424, 22.511], [9.227, 6.919, 22.501], [6.832, 5.168, 24.519], [2.725, 3.414, 24.095], [7.98, 10.417, 24.087], [5.391, 1.668, 22.995], [9.23, 10.419, 22.501], [2.726, 10.414, 24.092], [7.792, 8.662, 20.411], [7.177, 9.247, 15.092], [5.098, 1.536, 16.969], [4.116, 6.939, 20.436], [2.726, 6.914, 24.095], [5.392, 8.669, 22.994], [3.894, 10.182, 20.374], [5.1, 10.03, 18.827], [8.032, 5.16, 19.987], [0.987, 1.646, 18.908], [5.503, 6.916, 18.896], [8.753, 1.061, 17.325], [-0.096, 5.172, 20.888], [10.44, 0.547, 14.514], [2.416, 5.514, 15.834], [7.806, 2.979, 18.022], [8.548, 1.384, 14.187], [1.18, 4.567, 11.668], [6.104, 1.604, 18.719], [7.784, 1.785, 20.471], [6.597, 8.814, 18.762], [5.844, 6.698, 15.936], [7.088, 6.181, 12.889], [10.193, 9.807, 11.934], [7.799, 0.526, 15.81], [5.46, 10.169, 14.619], [4.504, 1.055, 15.37], [4.04, 6.229, 15.523], [1.75, 10.089, 16.01], [5.076, 2.641, 14.389], [10.1, 9.175, 13.772], [6.787, 7.338, 14.363], [3.462, 9.893, 16.407], [0.353, 6.785, 18.874], [8.259, 3.952, 16.443], [8.455, 7.519, 18.363], [2.161, 0.222, 19.573], [6.202, 4.528, 12.726], [4.782, 1.594, 20.752], [1.162, 8.934, 19.267], [6.702, 5.179, 16.89], [1.911, 4.021, 14.822], [9.231, 8.424, 15.446]]}, "run_times": ["melt and quench of 2 cells with the learned potential PET-MAD, 64 runs (177 atoms): 2,523 to 6,088 s each on 4 vCPUs (AMD EPYC, Intel Xeon).", "r²SCAN relaxation, 128 runs (177 atoms): 108 to 919 s each on 16 vCPUs (AMD EPYC, Intel Xeon).", "HSE06 single point, 4 runs (177 atoms): 481 to 632 s each on 16 vCPUs (AMD EPYC)."]}